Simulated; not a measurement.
{"formula": "YMg2Ti3S8", "space_group": "R-3m", "property": "band gap and magnetic moments under pressure", "method": {"name": "r²SCAN, from cells of slightly less and more volume with the shape and atoms relaxed, at 0 K", "program": "dft", "known_error": "In our tests of r²SCAN on nine mostly stiff crystals without moments, the gap's dE/d ln V was on average 1.0 eV from the measured one and its dE/dP 7 meV per GPa, though a soft crystal's error per GPa can be many times that, and those tests say nothing of a magnet's slopes."}, "notes": ["The remaining notes are on the crystal's structure and ground state.", "r²SCAN can choose the wrong magnetic order, or give one to a crystal that really has none."], "caution": "The crystal's structure or ground state is in some doubt; see the notes after the results.", "values": {"gap_slope_with_pressure_meV_per_GPa": -22.8, "gap_slope_with_log_volume_eV": 1.7, "least_direct_gap_slope_with_log_volume_eV": 1.6, "log_moment_slope_with_log_volume": 0.45, "hydrostatic_bulk_modulus_GPa": 74.3}, "structure": {"cell": {"a": 7.385, "c": 18.716}, "sites": [["Y", "3a", 0, 0, 0], ["Mg", "6c", 0, 0, 0.3719], ["Ti", "9d", 0.5, 0, 0.5], ["S", "6c", 0, 0, 0.2402], ["S", "18h", 0.1604, 0.8396, 0.0931]], "relaxed_in": "r²SCAN", "starting_structure": "a calculated one from the Materials Project"}, "ground_state": {"method": "r²SCAN", "program": "dft", "energy_above_hull_meV_per_atom": 71, "band_gap_eV": 0.2, "magnetic_order": "antiferromagnetic"}, "notes_on_the_results": {"notes": ["With 1% less and more volume (steps of 0.01 in ln V), and the shape and atoms relaxed, in the same magnetic order, the pressure changes by +0.76 and −0.73 GPa, which is a bulk modulus of 74.3 GPa. Each 1% of volume changes a by 0.39% and c by 0.23%.", "The r²SCAN gap changes by −17 meV when squeezed and by +17 meV when stretched, so dE/d ln V is 1.70 eV and dE/dP is −22.8 meV per GPa.", "The least direct gap changes by −16 meV when squeezed and by +16 meV when stretched, so its dE/d ln V is 1.60 eV and its dE/dP is −21.6 meV per GPa.", "The integral of the spin density's size, which is 0.24 μB per atom, changes by −0.46% when squeezed and by +0.45% when stretched, so d ln m/d ln V is 0.45.", "The remaining notes are on the crystal's structure and ground state.", "Calculated moments can open a gap as narrow as this crystal's in one that is really a metal, as r²SCAN's do in TaSe₂, though a real gap may also be wider."]}, "run_times": {"this_property": ["r²SCAN relaxation in a fixed cell, 5 runs (28 atoms, 64 k-points, spin-polarised): from 22 s (1 step) to 53 s (4 steps) on 16 vCPUs (Intel Xeon), summing to 3.0 min.", "r²SCAN single point with band energies, 3 runs (28 atoms, 64 k-points, bands at 47 k-points, spin-polarised): 42 to 55 s each on 16 vCPUs (Intel Xeon), summing to 2.4 min.", "Together these used 87 vCPU-minutes."]}}